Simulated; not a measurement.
{"material": "amorphous SiO₂/largely crystalline HfO₂ with an oxide layer of Pm, at 10.9×10¹⁴ cations/cm²", "family": "thinner and thicker dipole layers between amorphous silica and largely crystalline hafnia", "design": {"dopant": "Pm", "codopant": null, "share": 50, "cations": 12}, "added_cations_1e14_per_cm2": {"Pm": 10.88}, "method": "Learned potentials made this structure. NEP89 quenched the two films, and PET-MAD relaxed them, and then, with every mass set to 25 u, melted the middle of the stack at 5000 K, held it at 3200 K for 4.5 ps, cooled it to 1400 K in 9 ps and then to 100 K, and relaxed it. r²SCAN in our DFT code at 500 eV (PAW, Γ point, dipole correction) then relaxed it for up to 12 steps, towards 0.12 eV/Å. Atoms tagged 0 stayed where the potentials put them, and those tagged 2 moved as one body. The undoped stacks' and crystalline oxides' values were calculated beforehand in our DFT code, with the same PAW files. A threshold shift is the vacuum step of a blank, which is the same stack with a layer of HfO₂, less this stack's. The learned potential is poor for open 4f shells, so it melted La in place of Pm, and only the DFT relaxation tells the two apart. There Pm is trivalent, with its 4f electrons held in the core, so their levels are left out of the gap. The blank's layer has as many cations as this one. What HSE06 adds to the blank is taken from a blank with eight. No cell was tested for whether bonds still join the silica to the hafnia.", "check_against_measurements": "At this dose the method failed its check. With La, Al and Y, mean shifts from the blank were 0.37 V off, where predicting no shift gives 0.29, though the three came out in the measured order. From the stack with no layer, which wasn't the check's zero, they were 0.20 V off. The measured values were interpolated or scaled from other doses, and the other elements and quantities are unchecked at this one. No measured shift was compared for Pm.", "limits": "There is no silicon channel, gate metal or fixed charge, and the layer was put at the interface by hand. The potentials have no explicit long-range electrostatics. PET-MAD's energies favour large dipoles more than r²SCAN's do, so it probably exaggerates differences between layers. The slab's free faces can set its gap. The melt's height is fixed by an assumed volume for each oxide, which the added thickness mostly repeats.", "note": "This is one small glass. Its step scatters from glass to glass by 0.6 to 1.2 V, depending on the layer, so only the mean of many is a prediction. A state's shares are as our DFT code divides it among the atoms, and another division would give other shares.", "caution": "Some of these results are doubtful; see the notes after them.", "zero_of_the_shifts": "The blank only adds HfO₂ to HfO₂, which should shift nothing, yet its vacuum step lies 0.41 ± 0.05 V from that of the stack with no layer, for an unknown cause. So the zero of these shifts is unsure by about that much, and those from the blank were mostly more negative than the measured ones.", "threshold_shift_of_all_cells_V": {"mean": -0.833, "standard_error": 0.078, "cells": 128, "mean_from_the_stack_with_no_layer": -0.423}, "r2SCAN": {"vacuum_step_hafnia_less_silica_eV": -1.698, "slab_gap_eV": 3.414, "highest_filled_state_shares": {"O": 0.94, "Si": 0.01, "Hf": 0.01, "Pm": 0.04}, "lowest_empty_state_shares": {"O": 0.5, "Si": 0.0, "Hf": 0.49, "Pm": 0.01}, "threshold_shift_V": 0.227, "largest_force_left_eV_per_angstrom": 0.119, "dopants": {"Pm": {"effective_coordination_number": 5.78, "oxygen_bond_angstrom": 2.396, "share_of_its_oxygens_on_Si": 0.42, "share_of_its_oxygens_on_Hf": 0.56}}, "Si_O_Si_bridges": 38, "oxygens_on_one_Si": 20, "O_O_bonds": 0}, "structure_from_the_learned_potentials": {"cell_angstrom": [10.5, 10.5, 31.0], "elements": "O O O O O Si Si O Si Si Si O Si Si O O O Si O Si Si O O Si Si Si O O O O O Si O O O O O O O O Si O O O Si O O O O O O O O Si O O O Si Si O Si Si Si O Si O Si O O O O O Hf O O O Hf O Hf O O O O O O O Hf O O O Hf Hf O O O O Hf O O O O O O Hf Hf O Hf O Hf O O Hf O O Hf Hf O O Hf O Hf O Hf O Hf O Hf O O Hf O Hf O O Hf O O O O O O O Hf Hf Pm O Pm Pm Pm O O O O Pm O O O O Pm O O O O Pm Pm Pm O Pm Pm O Pm O O O", "tags": "101011000000111100101101001100010011001110100001010111001011010010110110211222221212112212212221212111111112222111222112211211122212121221211211111111111111111111111111111111", "positions_angstrom": [[10.049, 7.904, 11.206], [6.463, 9.793, 5.383], [2.539, 1.503, 17.764], [7.145, 3.904, 5.764], [5.978, 9.338, 14.691], [9.447, 0.746, 9.171], [5.062, 9.721, 6.221], [4.737, 3.018, 6.307], [2.286, 0.317, 6.301], [1.471, 7.931, 7.57], [6.609, 5.971, 8.656], [3.157, 4.156, 8.037], [1.887, 4.843, 12.299], [0.086, 2.898, 13.818], [1.234, 8.042, 9.143], [10.106, 3.733, 15.163], [5.326, 6.929, 8.282], [5.747, 4.28, 6.499], [0.496, 3.951, 12.589], [3.699, 2.698, 7.497], [0.622, 8.791, 10.441], [9.355, 8.917, 18.945], [3.79, 0.089, 5.665], [4.93, 8.772, 18.494], [8.681, 3.822, 6.332], [6.807, 9.943, 8.65], [10.276, 10.133, 9.959], [4.561, 8.247, 11.327], [4.597, 8.189, 6.111], [6.177, 4.528, 8.049], [0.676, 4.201, 8.676], [3.983, 1.779, 10.221], [8.748, 3.639, 7.952], [8.982, 10.395, 5.444], [9.217, 2.062, 13.438], [6.623, 6.364, 10.262], [1.889, 9.407, 7.012], [8.011, 6.479, 7.935], [9.725, 2.172, 9.907], [7.771, 0.669, 9.235], [2.151, 4.004, 9.382], [4.516, 2.015, 8.716], [7.747, 0.78, 19.308], [9.978, 0.842, 7.66], [9.97, 1.032, 6.044], [5.452, 10.163, 7.76], [8.366, 7.775, 5.621], [3.808, 0.184, 10.43], [2.732, 6.909, 7.317], [1.944, 9.153, 11.301], [0.962, 0.732, 5.436], [2.302, 4.514, 17.084], [3.05, 4.279, 13.226], [0.971, 7.085, 14.05], [9.45, 2.54, 5.685], [2.49, 1.681, 7.174], [7.01, 7.667, 12.361], [7.912, 9.303, 5.962], [3.503, 9.53, 11.556], [6.59, 9.026, 9.962], [9.066, 6.73, 6.676], [6.133, 7.85, 11.016], [4.341, 6.862, 6.972], [4.889, 5.607, 6.067], [6.012, 0.387, 15.046], [9.337, 5.275, 5.994], [9.701, 3.69, 9.245], [4.955, 2.346, 11.384], [0.046, 7.358, 7.006], [2.191, 4.986, 10.677], [8.912, 4.468, 10.401], [7.828, 9.237, 7.596], [9.523, 9.43, 24.077], [4.434, 6.203, 21.994], [8.68, 3.962, 20.106], [0.135, 0.68, 23.798], [6.854, 7.679, 25.168], [5.703, 2.429, 25.607], [4.263, 2.428, 24.088], [2.895, 9.421, 25.55], [7.442, 3.169, 17.702], [0.45, 5.93, 25.613], [3.614, 8.519, 17.617], [5.703, 5.933, 25.607], [7.606, 7.117, 20.589], [4.079, 2.595, 22.032], [6.855, 4.18, 25.173], [2.893, 5.924, 25.561], [9.489, 9.464, 21.899], [0.136, 4.178, 23.801], [9.52, 2.43, 24.08], [2.868, 7.538, 21.381], [2.858, 0.678, 23.602], [5.383, 4.178, 23.791], [2.894, 2.42, 25.566], [2.229, 5.628, 20.747], [9.521, 5.93, 24.076], [4.18, 9.066, 22.015], [0.451, 2.427, 25.617], [5.934, 4.569, 20.729], [9.439, 2.278, 22.034], [0.074, 3.618, 18.446], [9.81, 5.965, 21.855], [7.459, 3.733, 21.631], [0.111, 4.83, 20.443], [1.277, 1.846, 14.128], [8.051, 9.788, 17.628], [5.384, 7.676, 23.782], [4.266, 5.926, 24.087], [2.86, 7.666, 23.602], [8.142, 2.433, 25.545], [9.634, 7.804, 20.577], [4.861, 3.529, 15.517], [3.91, 3.338, 19.366], [1.603, 7.675, 25.187], [1.601, 4.175, 25.193], [8.111, 4.18, 23.588], [1.214, 8.24, 20.61], [2.083, 3.175, 18.507], [8.11, 0.684, 23.588], [6.852, 0.68, 25.171], [6.731, 9.671, 21.47], [0.976, 1.416, 21.488], [8.142, 9.43, 25.538], [3.89, 4.314, 21.108], [4.468, 0.718, 15.565], [8.303, 0.533, 21.286], [2.858, 4.167, 23.609], [0.452, 9.427, 25.614], [4.268, 9.426, 24.079], [9.541, 0.844, 17.244], [1.603, 0.676, 25.189], [4.833, 6.798, 15.128], [0.139, 7.68, 23.793], [6.072, 7.844, 21.577], [5.703, 9.43, 25.601], [8.143, 5.933, 25.54], [2.344, 0.431, 20.59], [8.113, 7.677, 23.586], [10.226, 1.009, 20.03], [6.429, 8.407, 17.892], [5.381, 0.68, 23.786], [8.992, 2.239, 18.551], [3.944, 5.247, 15.994], [6.998, 5.608, 18.515], [7.506, 4.371, 13.101], [5.071, 2.0, 17.528], [8.96, 6.16, 11.979], [4.722, 0.639, 21.037], [1.465, 3.172, 20.701], [2.51, 2.562, 10.113], [1.215, 8.66, 13.951], [8.064, 5.614, 16.394], [0.017, 5.552, 16.59], [8.657, 8.947, 15.974], [10.194, 6.268, 19.185], [1.899, 6.514, 15.302], [1.445, 9.738, 16.339], [1.386, 9.968, 18.506], [4.748, 7.857, 19.921], [5.028, 5.358, 17.599], [6.885, 0.702, 16.409], [1.421, 6.351, 12.663], [10.409, 10.345, 14.921], [7.645, 3.436, 15.222], [7.463, 2.619, 11.791], [6.792, 1.948, 21.537], [7.106, 7.388, 14.861], [3.416, 8.849, 15.191], [9.909, 6.677, 14.329], [3.765, 2.115, 13.657], [6.386, 1.511, 13.916], [4.967, 10.384, 18.83], [3.653, 10.162, 13.03]]}, "structure_after_r2SCAN": {"cell_angstrom": [10.5, 10.5, 31.0], "elements": "O O O O O Si Si O Si Si Si O Si Si O O O Si O Si Si O O Si Si Si O O O O O Si O O O O O O O O Si O O O Si O O O O O O O O Si O O O Si Si O Si Si Si O Si O Si O O O O O Hf O O O Hf O Hf O O O O O O O Hf O O O Hf Hf O O O O Hf O O O O O O Hf Hf O Hf O Hf O O Hf O O Hf Hf O O Hf O Hf O Hf O Hf O Hf O O Hf O Hf O O Hf O O O O O O O Hf Hf Pm O Pm Pm Pm O O O O Pm O O O O Pm O O O O Pm Pm Pm O Pm Pm O Pm O O O", "tags": "101011000000111100101101001100010011001110100001010111001011010010110110211222221212112212212221212111111112222111222112211211122212121221211211111111111111111111111111111111", "positions_angstrom": [[10.023, 7.884, 11.14], [6.463, 9.793, 5.383], [2.564, 1.784, 17.239], [7.145, 3.904, 5.764], [5.868, 9.594, 14.338], [9.426, 0.764, 9.166], [5.062, 9.721, 6.221], [4.737, 3.018, 6.307], [2.286, 0.317, 6.301], [1.471, 7.931, 7.57], [6.609, 5.971, 8.656], [3.157, 4.156, 8.037], [1.953, 5.109, 12.2], [0.032, 3.159, 13.545], [1.204, 8.016, 9.124], [9.991, 3.935, 14.891], [5.326, 6.929, 8.282], [5.747, 4.28, 6.499], [0.508, 4.286, 12.412], [3.699, 2.698, 7.497], [0.582, 8.791, 10.396], [9.444, 9.286, 18.314], [3.79, 0.089, 5.665], [4.955, 9.166, 17.958], [8.681, 3.822, 6.332], [6.807, 9.943, 8.65], [10.23, 10.138, 9.947], [4.535, 8.3, 11.301], [4.597, 8.189, 6.111], [6.177, 4.528, 8.049], [0.676, 4.201, 8.676], [3.925, 1.797, 10.182], [8.748, 3.639, 7.952], [8.982, 10.395, 5.444], [9.186, 2.305, 13.119], [6.608, 6.377, 10.26], [1.889, 9.407, 7.012], [8.011, 6.479, 7.935], [9.706, 2.191, 9.901], [7.748, 0.69, 9.222], [2.157, 4.016, 9.364], [4.516, 2.015, 8.716], [7.833, 1.076, 18.741], [9.978, 0.842, 7.66], [9.97, 1.032, 6.044], [5.452, 10.163, 7.76], [8.366, 7.775, 5.621], [3.872, 0.193, 10.293], [2.732, 6.909, 7.317], [1.946, 9.229, 11.14], [0.962, 0.732, 5.436], [2.246, 4.763, 16.475], [3.024, 4.579, 13.282], [0.894, 7.391, 13.703], [9.45, 2.54, 5.685], [2.49, 1.681, 7.174], [7.003, 7.708, 12.312], [7.912, 9.303, 5.962], [3.48, 9.603, 11.435], [6.596, 9.018, 9.944], [9.066, 6.73, 6.676], [6.091, 7.871, 10.988], [4.341, 6.862, 6.972], [4.889, 5.607, 6.067], [5.937, 0.636, 14.66], [9.337, 5.275, 5.994], [9.697, 3.705, 9.244], [4.827, 2.459, 11.342], [0.046, 7.358, 7.006], [2.362, 5.029, 10.608], [8.868, 4.502, 10.355], [7.828, 9.237, 7.596], [9.508, 9.767, 23.429], [4.429, 6.531, 21.363], [8.658, 4.335, 19.501], [0.121, 1.017, 23.15], [6.84, 8.017, 24.52], [5.689, 2.767, 24.96], [4.249, 2.765, 23.44], [2.88, 9.758, 24.902], [7.326, 3.467, 17.275], [0.436, 6.267, 24.966], [3.559, 9.005, 17.192], [5.689, 6.27, 24.96], [7.62, 7.473, 19.905], [4.097, 2.917, 21.397], [6.841, 4.518, 24.526], [2.879, 6.262, 24.914], [9.501, 9.784, 21.261], [0.122, 4.515, 23.153], [9.506, 2.767, 23.432], [2.91, 7.882, 20.694], [2.843, 1.015, 22.955], [5.369, 4.515, 23.144], [2.88, 2.757, 24.918], [2.236, 5.983, 20.108], [9.507, 6.267, 23.428], [4.188, 9.42, 21.385], [0.437, 2.764, 24.969], [5.924, 4.916, 20.116], [9.445, 2.599, 21.381], [0.068, 3.947, 17.907], [9.82, 6.312, 21.224], [7.438, 4.056, 20.991], [0.126, 5.157, 19.826], [1.244, 2.115, 13.802], [8.054, 10.127, 17.053], [5.37, 8.013, 23.134], [4.252, 6.263, 23.439], [2.846, 8.003, 22.954], [8.128, 2.771, 24.898], [9.666, 8.134, 19.899], [4.897, 3.704, 15.108], [3.923, 3.668, 18.736], [1.589, 8.012, 24.539], [1.587, 4.512, 24.545], [8.097, 4.517, 22.941], [1.251, 8.598, 19.946], [2.075, 3.459, 17.915], [8.096, 1.021, 22.94], [6.837, 1.018, 24.523], [6.728, 10.009, 20.882], [1.044, 1.744, 20.865], [8.128, 9.768, 24.89], [3.862, 4.634, 20.471], [4.406, 0.988, 15.197], [8.31, 0.85, 20.682], [2.844, 4.505, 22.961], [0.438, 9.765, 24.967], [4.254, 9.763, 23.432], [9.454, 1.239, 16.583], [1.589, 1.013, 24.541], [4.661, 7.115, 14.625], [0.125, 8.018, 23.145], [6.112, 8.17, 20.95], [5.689, 9.767, 24.953], [8.129, 6.271, 24.892], [2.44, 0.785, 20.003], [8.099, 8.015, 22.938], [10.356, 1.355, 19.362], [6.402, 8.753, 17.262], [5.367, 1.017, 23.138], [8.999, 2.569, 17.964], [3.872, 5.465, 15.382], [6.91, 5.815, 17.973], [7.377, 4.551, 12.86], [5.041, 2.301, 17.044], [8.807, 6.206, 11.866], [4.765, 0.954, 20.502], [1.524, 3.526, 20.122], [2.44, 2.544, 10.073], [1.014, 8.969, 13.566], [8.004, 5.884, 15.964], [-0.034, 5.814, 16.123], [8.609, 9.298, 15.393], [10.244, 6.59, 18.55], [1.78, 6.95, 15.036], [1.415, 10.091, 15.875], [1.428, 10.302, 18.006], [4.789, 8.182, 19.326], [4.988, 5.703, 16.984], [6.817, 1.04, 15.992], [1.618, 6.66, 12.434], [10.37, 10.664, 14.495], [7.588, 3.637, 14.884], [7.362, 2.766, 11.632], [6.778, 2.271, 20.88], [6.925, 7.671, 14.648], [3.28, 9.115, 14.841], [9.896, 6.782, 13.944], [3.677, 2.332, 13.452], [6.374, 1.728, 13.529], [5.083, 10.756, 18.366], [3.557, 10.371, 12.849]]}, "notes_on_the_results": {"known_limit": "Where our DFT code holds a lanthanide's 4f shell in the core, it uses pslibrary's PAW files with an added f projector. That projector was set by agreement with VASP, so a repeat in VASP isn't wholly independent. "}, "run_times": ["melt and quench of 2 cells with the learned potential PET-MAD, 64 runs (174 atoms): 4,081 to 6,000 s each on 4 vCPUs (AMD EPYC).", "r²SCAN relaxation in our DFT code, 128 runs (174 atoms): 169 to 997 s each on 16 vCPUs (AMD EPYC, Intel Xeon).", "HSE06 single point in our DFT code, 4 runs (174 atoms): 548 to 1,548 s each on 16 vCPUs (AMD EPYC, Intel Xeon)."]}